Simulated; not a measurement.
{"formula": "SrV3(BO3)4", "space_group": "P1", "property": "band gap", "method": {"name": "HSE06, without phonons or spin–orbit coupling", "program": "dft", "known_error": "In our tests on seven magnetic oxides of Ti or V, HSE06's gap was 0.9 to 2.2 eV wider than the measured one."}, "notes": ["The least direct gap is taken within one spin.", "HSE06's band edges were sought on its k-mesh, at points where the ground state's bands lie at or near their edges, and where its own levels pointed to a narrower gap. So a place that symmetry doesn't fix is usually taken from those bands, and is only rough.", "HSE06 can hold up moments and open a false gap in a compound that is really a metal, as many with one d electron or a mixed valence are.", "Coordinates of k are in the reciprocal axes of the conventional cell.", "The remaining notes are on the crystal's structure and ground state.", "r²SCAN+U can choose the wrong magnetic order, or give one to a crystal that really has none.", "With a U, an order of the d orbitals can distort a crystal far more than it really does."], "caution": "The crystal's structure or ground state is in some doubt; see the notes after the results.", "structure": {"cell": {"a": 6.04, "b": 6.106, "c": 6.133, "alpha": 103.89, "beta": 104.14, "gamma": 103.39}, "sites": [["Sr", "1a", 0, 0, 0], ["V", "1a", 0.4442, 0.9957, 0.5535], ["V", "1a", 0.5565, 0.4377, 0.9946], ["V", "1a", 0.9946, 0.544, 0.443], ["B", "1a", 0.0586, 0.4969, 0.938], ["B", "1a", 0.5, 0.9352, 0.0574], ["B", "1a", 0.5017, 0.4968, 0.503], ["B", "1a", 0.9418, 0.0525, 0.4983], ["O", "1a", 0.0278, 0.6155, 0.7806], ["O", "1a", 0.0888, 0.9073, 0.494], ["O", "1a", 0.2336, 0.3874, 0.9733], ["O", "1a", 0.3524, 0.6342, 0.4968], ["O", "1a", 0.3898, 0.9741, 0.2243], ["O", "1a", 0.5, 0.0802, 0.9104], ["O", "1a", 0.5034, 0.3525, 0.6486], ["O", "1a", 0.6143, 0.7681, 0.0246], ["O", "1a", 0.649, 0.4967, 0.3612], ["O", "1a", 0.7759, 0.0187, 0.6116], ["O", "1a", 0.9058, 0.4814, 0.0757], ["O", "1a", 0.9709, 0.2189, 0.3859]], "relaxed_in": "r²SCAN+U (U = 1 eV on V)", "starting_structure": "a calculated one from the Alexandria database"}, "values": {"band_gap_eV": 1.02, "gap_type": "indirect, but nearly direct", "valence_top_at": "near k = (−0.5, 0.37, 0.13)", "conduction_bottom_at": "zone-boundary point k = (0.5, 0, 0)", "least_direct_gap_eV": 1.03, "least_direct_gap_at": "near k = (−0.5, 0.37, 0.02)", "sizes_of_the_largest_moments_within_atomic_spheres_μB": {"V": 1.48}}, "ground_state": {"method": "r²SCAN+U", "program": "dft", "energy_above_hull_meV_per_atom": 43, "band_gap_eV": 0.11, "magnetic_order": "ferromagnetic"}, "notes_on_the_results": {"notes": ["Both edges belong to the majority spin.", "The remaining notes are on the crystal's structure and ground state.", "The crystal's relaxation began in space group R32 with 20 atoms in the primitive cell, and didn't keep that symmetry."]}, "run_times": {"this_property": ["HSE06 single point with band energies, 3 runs (20 atoms, 48 k-points, spin-polarised): from 2.3 min (bands at 7 k-points) to 3.1 min (bands at 15 k-points) on 16 vCPUs (AMD EPYC), summing to 7.9 min."]}}